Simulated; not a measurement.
{"formula": "Li2PuSbS4", "space_group": "P2/m", "property": "orbital make-up of the electronic states", "method": {"name": "r²SCAN, with Löwdin's projections of the states", "program": "our DFT code", "known_error": "In our tests on 61 crystals, our DFT code and VASP agreed within 0.05 eV on a centre and 1 point on a share nine times in ten, but another choice of orbitals often changes a share by 10 to 60% of itself, and typically moves a centre by 0.1 eV, or by 0.3 for an early metal's d and 0.7 for a metal's p."}, "notes": ["Our DFT code projects the states on free atoms' orbitals, made orthogonal by Löwdin's method, and our own script averages over energy, so counts and shares are approximate.", "A shell's centre is the mean energy of the middle 80% of its filled states, over all its element's atoms, and its marks are the means around their 10% and 90% points. Its count includes its share of the bonds, so a formally empty shell has one too.", "Energies are from the valence-band top, and states are counted down to −12 eV, or −17 for Pu 6d, Sb 5s, Sb 5p and S 3p. A shell may have gaps between its marks, so its centre is a mean and needn't be a level. Weight in a distant band can pull a mark far out, and the centre too.", "In reality the 5f states of Pu are much changed by spin–orbit coupling and by correlation, which are left out, so their figures are only a rough guide.", "The shares of the highest filled and the lowest empty state are means over any states that are degenerate with them. Those within 0.3 eV can differ, since a flatter band nearby can outweigh that state.", "The rest of the states lies in shells that aren't named, such as most elements' outer s, or in no orbital, as between the atoms. Most metals' empty p shells aren't projected on, so their neighbours' counts and shares take in part of that weight.", "The d shell of Pu is wide enough to take in part of the neighbours' states, so its weight in the filled states can be too high.", "These states are calculated without spin–orbit coupling, which would split Sb 5p.", "The remaining notes are on the crystal's structure and ground state.", "A partly filled 5f shell has several states in r²SCAN, and a calculation can end in one that is up to 0.1 eV per atom above the lowest, with another gap and another ranking of the magnetic orders.", "r²SCAN puts the filled 5f levels of plutonium too high and the empty ones too low, so the real gap may be much wider than r²SCAN's.", "r²SCAN can choose the wrong magnetic order, or give one to a crystal that really has none."], "caution": "The crystal's structure or ground state is in some doubt; see the notes after the results.", "structure": {"cell": {"a": 6.599, "b": 3.963, "c": 6.878, "beta": 110.62}, "sites": [["Li", "1a", 0, 0, 0], ["Li", "1f", 0, 0.5, 0.5], ["Pu", "1e", 0.5, 0.5, 0], ["Sb", "1g", 0.5, 0, 0.5], ["S", "2m", 0.2462, 0, 0.7438], ["S", "2n", 0.2464, 0.5, 0.25]], "relaxed_in": "r²SCAN", "starting_structure": "a calculated one from the Alexandria database"}, "values": {"filled_shells": {"Pu 6d": {"electrons_per_atom": 2.1, "centre_eV": null, "lower_mark_eV": null, "upper_mark_eV": -1.9}, "Pu 5f": {"electrons_per_atom": 5.3, "centre_eV": -0.71, "lower_mark_eV": -2.3, "upper_mark_eV": -0.2}, "Sb 5s": {"electrons_per_atom": 1.9, "centre_eV": -8.2, "lower_mark_eV": -13.3, "upper_mark_eV": -1.1}, "Sb 5p": {"electrons_per_atom": 2.2, "centre_eV": null, "lower_mark_eV": null, "upper_mark_eV": -3.3}, "S 3p": {"electrons_per_atom": 4.8, "centre_eV": -3.12, "lower_mark_eV": -4.9, "upper_mark_eV": -1.7}}, "shares_within_0.3_eV_of_the_valence_band_top_percent": {"Pu 5f": 92, "S 3p": 5, "Sb 5p": 1, "Sb 5s": 1, "the rest": 1}, "shares_within_0.3_eV_of_the_conduction_band_bottom_percent": {"Pu 5f": 85, "S 3p": 8, "Sb 5p": 3, "Pu 6d": 1, "the rest": 3}, "shares_of_the_highest_filled_state_percent": {"Pu 5f": 53, "S 3p": 38, "Sb 5s": 7, "the rest": 1}, "shares_of_the_lowest_empty_state_percent": {"Pu 5f": 95, "S 3p": 3, "Pu 6d": 1, "the rest": 1}}, "ground_state": {"method": "r²SCAN", "program": "our DFT code", "energy_above_hull_meV_per_atom": 40, "magnetic_order": "antiferromagnetic"}, "notes_on_the_results": {"notes": ["Part of Pu 6d lies far down, among the s bands, which pull its lower mark down to −13.2 eV, and can pull its centre too, which comes out at −5.65 eV, so neither is given as a value.", "Part of Sb 5p lies far down, among the s bands, which pull its lower mark down to −12.4 eV, and can pull its centre too, which comes out at −5.37 eV, so neither is given as a value.", "The remaining notes are on the crystal's structure and ground state.", "The ground state's moments on plutonium are the spins alone, without the orbital moments that spin–orbit coupling brings. The real moments on plutonium, and their order, may be quite different, or they may vanish."]}, "run_times": {"this_property": ["Our DFT code, r²SCAN single point with density of states (32 atoms, 48 k-points, 336-point k-mesh for the density of states, spin-polarised): 6.0 min on 16 vCPUs (Intel Xeon)."]}}